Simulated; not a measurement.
{"material": "In(101) on Ni₂Si(210) (Co₂Si structure)", "family": "metal films on silicides and a germanide", "design": {"metal": "In(101)", "substrate": "Ni2Si(210)"}, "interface": "In(101) on Ni₂Si(210) (Co₂Si structure)", "metal_structure": "body-centred tetragonal", "model": "A clean film on a clean face, at 0 K. It is strained to a common cell with at least six of its atoms to a layer, and never to a smaller one or a multiple of that, even where the two lattices match, so it usually meets the face at many different sites. The work of adhesion is the work to part them, or twice the metal's surface energy if that is less. The contact angle follows from it by the Young–Dupré equation.", "method": "r²SCAN+rVV10 with PAW at 450 eV, in the DFT code. The learned potential PET-MAD searched for the face's reconstruction and the film's placing, and DFT relaxed the lowest that it found, with the ceramic's lower half held and the film's outer layers rigid. There is no dipole correction. Each material's crystal and surface energy, and an insulator's band edges, were calculated once beforehand, and aren't among this design's timed runs.", "check_against_measurements": {"summary": "No measurement of wetting was found for these crystals, so the values are unchecked. On insulating oxides and halides, the same method's changes were 0.73 J/m² off, against 0.84 for predicting none.", "properties": {}}, "known_limit": "The work to part is the strained film's, while the metal's surface energy is the unstrained one. The contact angle, the cap on the work of adhesion and any interface energy therefore mix the two, and may be biased where the strain changes the film's area by over 5%, as it does in this cell. The size of that bias wasn't calculated.", "caution": "Some of these results are doubtful; see the notes after them.", "work_of_adhesion_J_per_m2": 1.03, "work_to_part_J_per_m2": 1.99, "work_to_part_before_sides_relax_J_per_m2": 2.35, "work_to_part_by_PET_MAD_J_per_m2": 1.68, "given_back_as_sides_relax_J_per_m2": {"film": 0.14, "ceramic": 0.22}, "contact_angle_degrees": 0, "metal_surface_energy_J_per_m2": 0.52, "ceramic_surface_energy_mean_of_both_faces_J_per_m2": 2.19, "first_layer_above_highest_ceramic_atom_angstrom": 1.93, "first_layer_to_nearest_ceramic_atom": {"In–Si": {"least_angstrom": 2.72, "mean_angstrom": 3.02, "film_atoms": 12, "film_atoms_near_the_least": 8, "near_means_within_angstrom": 0.35}, "In–Ni": {"least_angstrom": 2.53, "mean_angstrom": 2.61, "film_atoms": 12, "film_atoms_near_the_least": 12, "near_means_within_angstrom": 0.35}}, "in_the_top_angstrom_of_a_cell_of_the_bare_face": "4 Si and 8 Ni", "area_angstrom2": 124.1, "film_principal_strains": [0.0668, 0.0206], "angle_as_laid_between_film_shortest_in_plane_bond_and_face_shortest_repeat_degrees": 59.4, "k_mesh": [4, 2, 1], "crystals": ["Ni₂Si is indexed in Pnma, with a = 4.908 Å, b = 3.693 Å, c = 6.997 Å, as DFT relaxed it. It started from the Crystallography Open Database's entry 2310985, which PET-MAD relaxed first."], "structure_relaxed_by_PET_MAD": {"cell_angstrom": [[0.0, 6.997, 0.0], [-17.737, 0.0, 0.0], [0.0, 0.0, 29.799]], "elements": ["Si", "Si", "Si", "Si", "Ni", "Ni", "Ni", "Ni", "Ni", "Ni", "Ni", "Ni", "Ni", "Ni", "Ni", "Ni", "Ni", "Ni", "Ni", "Ni", "Si", "Si", "Si", "Si", "Si", "Si", "Si", "Si", "Ni", "Ni", "Ni", "Ni", "Ni", "Ni", "Ni", "Ni", "Ni", "Ni", "Ni", "Ni", "Ni", "Ni", "Ni", "Ni", "Si", "Si", "Si", "Si", "Si", "Si", "Si", "Si", "Ni", "Ni", "Ni", "Ni", "Ni", "Ni", "Ni", "Ni", "Ni", "Ni", "Ni", "Ni", "Ni", "Ni", "Ni", "Ni", "Si", "Si", "Si", "Si", "Si", "Si", "Si", "Si", "Ni", "Ni", "Ni", "Ni", "Ni", "Ni", "Ni", "Ni", "Ni", "Ni", "Ni", "Ni", "Ni", "Ni", "Ni", "Ni", "Si", "Si", "Si", "Si", "Si", "Si", "Si", "Si", "Ni", "Ni", "Ni", "Ni", "Ni", "Ni", "Ni", "Ni", "Ni", "Ni", "Ni", "Ni", "Ni", "Ni", "Ni", "Ni", "Si", "Si", "Si", "Si", "In", "In", "In", "In", "In", "In", "In", "In", "In", "In", "In", "In", "In", "In", "In", "In", "In", "In", "In", "In", "In", "In", "In", "In", "In", "In", "In", "In", "In", "In", "In", "In", "In", "In", "In", "In", "In", "In", "In", "In", "In", "In", "In", "In", "In", "In", "In", "In"], "positions_angstrom": [[-1.596, 4.337, 5.5], [-10.465, 4.337, 5.5], [-6.028, 6.163, 5.505], [-14.896, 6.163, 5.505], [-3.772, 5.594, 5.677], [-12.64, 5.594, 5.677], [-8.207, 4.902, 5.678], [-17.076, 4.902, 5.678], [-5.788, 3.937, 5.796], [-14.657, 3.937, 5.796], [-1.353, 6.564, 5.795], [-10.222, 6.564, 5.795], [-3.391, 3.1, 6.119], [-12.26, 3.1, 6.119], [-7.825, 0.4, 6.119], [-16.694, 0.4, 6.119], [-5.504, 1.392, 6.186], [-14.372, 1.392, 6.186], [-1.068, 2.112, 6.185], [-9.936, 2.112, 6.185], [-3.207, 0.841, 6.126], [-12.076, 0.841, 6.126], [-7.64, 2.659, 6.125], [-16.509, 2.659, 6.125], [-4.586, 4.32, 7.607], [-13.454, 4.32, 7.607], [-0.152, 6.175, 7.606], [-9.021, 6.175, 7.606], [-2.364, 4.958, 7.647], [-11.232, 4.958, 7.647], [-6.799, 5.538, 7.648], [-15.668, 5.538, 7.648], [-0.03, 3.887, 7.784], [-8.898, 3.887, 7.784], [-4.464, 6.609, 7.783], [-13.333, 6.609, 7.783], [-6.468, 3.054, 8.124], [-15.336, 3.054, 8.124], [-2.033, 0.445, 8.124], [-10.902, 0.445, 8.124], [-8.604, 1.446, 8.273], [-17.473, 1.446, 8.273], [-4.169, 2.053, 8.274], [-13.038, 2.053, 8.274], [-6.369, 0.784, 8.234], [-15.237, 0.784, 8.234], [-1.935, 2.716, 8.233], [-10.803, 2.716, 8.233], [-7.666, 4.295, 9.642], [-16.535, 4.295, 9.642], [-3.232, 6.2, 9.642], [-12.101, 6.2, 9.642], [-5.446, 4.945, 9.647], [-14.315, 4.945, 9.647], [-1.012, 5.55, 9.647], [-9.88, 5.55, 9.647], [-3.131, 3.918, 9.795], [-12.0, 3.918, 9.795], [-7.565, 6.577, 9.795], [-16.434, 6.577, 9.795], [-0.7, 3.083, 10.148], [-9.568, 3.086, 10.154], [-5.138, 0.419, 10.125], [-14.007, 0.418, 10.122], [-2.859, 1.443, 10.37], [-11.729, 1.443, 10.372], [-7.266, 2.053, 10.341], [-16.137, 2.053, 10.346], [-0.612, 0.792, 10.282], [-9.478, 0.796, 10.282], [-5.038, 2.712, 10.288], [-13.91, 2.711, 10.284], [-6.299, 6.236, 11.729], [-15.168, 6.228, 11.723], [-1.863, 4.286, 11.736], [-10.737, 4.3, 11.738], [-4.111, 5.574, 11.704], [-12.976, 5.584, 11.704], [-8.512, 5.0, 11.658], [-17.384, 4.984, 11.664], [-6.212, 3.943, 11.849], [-15.077, 3.936, 11.852], [-1.797, 6.578, 11.823], [-10.656, 6.586, 11.822], [-3.757, 3.086, 12.216], [-12.629, 3.093, 12.209], [-8.178, 0.45, 12.203], [-17.046, 0.439, 12.198], [-1.4, 2.008, 12.32], [-10.274, 2.018, 12.327], [-5.78, 1.476, 12.3], [-14.638, 1.467, 12.3], [-3.587, 0.78, 12.585], [-12.441, 0.784, 12.602], [-8.051, 2.739, 12.433], [-16.91, 2.723, 12.446], [-0.579, 6.271, 13.752], [-9.454, 6.311, 13.772], [-4.998, 4.264, 13.779], [-13.858, 4.27, 13.781], [-7.216, 5.537, 13.743], [-16.079, 5.523, 13.735], [-2.753, 5.083, 13.745], [-11.618, 5.14, 13.753], [-0.485, 3.999, 13.811], [-9.357, 4.034, 13.795], [-4.873, 6.525, 14.06], [-13.745, 6.535, 14.061], [-6.906, 3.129, 14.407], [-15.772, 3.122, 14.424], [-2.379, 0.514, 14.54], [-11.243, 0.583, 14.573], [-4.577, 2.052, 14.469], [-13.442, 2.064, 14.471], [-0.086, 1.52, 14.397], [-8.941, 1.551, 14.397], [-2.398, 2.839, 14.212], [-11.275, 2.895, 14.19], [-6.794, 0.801, 14.23], [-15.667, 0.792, 14.222], [-24.129, 5.617, 16.244], [-27.026, 7.302, 16.606], [-18.086, 7.168, 16.572], [-20.921, 8.753, 16.727], [-23.823, 9.278, 16.707], [-26.683, 3.653, 16.267], [-29.978, 5.735, 16.236], [-14.94, 9.188, 16.703], [-17.842, 10.545, 16.289], [-21.065, 5.558, 16.223], [-29.726, 9.081, 16.741], [-15.277, 5.544, 16.234], [-26.914, 5.536, 18.924], [-29.833, 7.38, 19.12], [-20.962, 6.913, 19.097], [-24.157, 7.383, 18.954], [-26.939, 9.316, 19.027], [-29.804, 4.2, 18.915], [-15.256, 7.256, 18.954], [-18.106, 8.985, 19.034], [-20.887, 10.758, 18.868], [-23.906, 4.204, 19.069], [-15.233, 11.023, 19.045], [-18.076, 5.313, 18.903], [-25.58, 4.624, 21.599], [-28.536, 6.374, 21.599], [-19.668, 4.624, 21.599], [-22.624, 6.374, 21.599], [-25.58, 8.123, 21.599], [-28.536, 9.872, 21.599], [-13.756, 4.624, 21.599], [-16.712, 6.374, 21.599], [-19.668, 8.123, 21.599], [-22.624, 9.872, 21.599], [-13.756, 8.123, 21.599], [-16.712, 9.872, 21.599], [-24.691, 6.544, 24.299], [-27.647, 8.293, 24.299], [-18.778, 6.544, 24.299], [-21.734, 8.293, 24.299], [-24.691, 10.042, 24.299], [-27.647, 4.794, 24.299], [-30.603, 6.544, 24.299], [-15.822, 8.293, 24.299], [-18.778, 10.042, 24.299], [-21.734, 4.794, 24.299], [-30.603, 10.042, 24.299], [-15.822, 4.794, 24.299]]}, "structure_relaxed_by_DFT": {"cell_angstrom": [[0.0, 6.997, 0.0], [-17.737, 0.0, 0.0], [0.0, 0.0, 29.799]], "elements": ["Si", "Si", "Si", "Si", "Ni", "Ni", "Ni", "Ni", "Ni", "Ni", "Ni", "Ni", "Ni", "Ni", "Ni", "Ni", "Ni", "Ni", "Ni", "Ni", "Si", "Si", "Si", "Si", "Si", "Si", "Si", "Si", "Ni", "Ni", "Ni", "Ni", "Ni", "Ni", "Ni", "Ni", "Ni", "Ni", "Ni", "Ni", "Ni", "Ni", "Ni", "Ni", "Si", "Si", "Si", "Si", "Si", "Si", "Si", "Si", "Ni", "Ni", "Ni", "Ni", "Ni", "Ni", "Ni", "Ni", "Ni", "Ni", "Ni", "Ni", "Ni", "Ni", "Ni", "Ni", "Si", "Si", "Si", "Si", "Si", "Si", "Si", "Si", "Ni", "Ni", "Ni", "Ni", "Ni", "Ni", "Ni", "Ni", "Ni", "Ni", "Ni", "Ni", "Ni", "Ni", "Ni", "Ni", "Si", "Si", "Si", "Si", "Si", "Si", "Si", "Si", "Ni", "Ni", "Ni", "Ni", "Ni", "Ni", "Ni", "Ni", "Ni", "Ni", "Ni", "Ni", "Ni", "Ni", "Ni", "Ni", "Si", "Si", "Si", "Si", "In", "In", "In", "In", "In", "In", "In", "In", "In", "In", "In", "In", "In", "In", "In", "In", "In", "In", "In", "In", "In", "In", "In", "In", "In", "In", "In", "In", "In", "In", "In", "In", "In", "In", "In", "In", "In", "In", "In", "In", "In", "In", "In", "In", "In", "In", "In", "In"], "positions_angstrom": [[-1.596, 4.337, 5.5], [-10.465, 4.337, 5.5], [-6.028, 6.163, 5.505], [-14.896, 6.163, 5.505], [-3.772, 5.594, 5.677], [-12.64, 5.594, 5.677], [-8.207, 4.902, 5.678], [-17.076, 4.902, 5.678], [-5.788, 3.937, 5.796], [-14.657, 3.937, 5.796], [-1.353, 6.564, 5.795], [-10.222, 6.564, 5.795], [-3.391, 3.1, 6.119], [-12.26, 3.1, 6.119], [-7.825, 0.4, 6.119], [-16.694, 0.4, 6.119], [-5.504, 1.392, 6.186], [-14.372, 1.392, 6.186], [-1.068, 2.112, 6.185], [-9.936, 2.112, 6.185], [-3.207, 0.841, 6.126], [-12.076, 0.841, 6.126], [-7.64, 2.659, 6.125], [-16.509, 2.659, 6.125], [-4.586, 4.32, 7.607], [-13.454, 4.32, 7.607], [-0.152, 6.175, 7.606], [-9.021, 6.175, 7.606], [-2.364, 4.958, 7.647], [-11.232, 4.958, 7.647], [-6.799, 5.538, 7.648], [-15.668, 5.538, 7.648], [-0.03, 3.887, 7.784], [-8.898, 3.887, 7.784], [-4.464, 6.609, 7.783], [-13.333, 6.609, 7.783], [-6.468, 3.054, 8.124], [-15.336, 3.054, 8.124], [-2.033, 0.445, 8.124], [-10.902, 0.445, 8.124], [-8.604, 1.446, 8.273], [-17.473, 1.446, 8.273], [-4.169, 2.053, 8.274], [-13.038, 2.053, 8.274], [-6.369, 0.784, 8.234], [-15.237, 0.784, 8.234], [-1.935, 2.716, 8.233], [-10.803, 2.716, 8.233], [-7.666, 4.295, 9.642], [-16.535, 4.295, 9.642], [-3.232, 6.2, 9.642], [-12.101, 6.2, 9.642], [-5.446, 4.945, 9.647], [-14.315, 4.945, 9.647], [-1.012, 5.55, 9.647], [-9.88, 5.55, 9.647], [-3.131, 3.918, 9.795], [-12.0, 3.918, 9.795], [-7.565, 6.577, 9.795], [-16.434, 6.577, 9.795], [-0.693, 3.077, 10.129], [-9.561, 3.081, 10.135], [-5.128, 0.423, 10.103], [-14.0, 0.422, 10.099], [-2.828, 1.42, 10.363], [-11.699, 1.421, 10.361], [-7.23, 2.076, 10.334], [-16.104, 2.076, 10.34], [-0.564, 0.806, 10.321], [-9.434, 0.81, 10.317], [-4.983, 2.696, 10.331], [-13.856, 2.696, 10.329], [-6.306, 6.197, 11.658], [-15.174, 6.198, 11.664], [-1.854, 4.301, 11.693], [-10.725, 4.313, 11.695], [-4.098, 5.621, 11.708], [-12.966, 5.627, 11.702], [-8.484, 4.957, 11.653], [-17.354, 4.944, 11.657], [-6.183, 3.913, 11.859], [-15.049, 3.915, 11.862], [-1.766, 6.585, 11.831], [-10.632, 6.594, 11.823], [-3.72, 3.102, 12.231], [-12.59, 3.114, 12.22], [-8.138, 0.431, 12.192], [-17.01, 0.423, 12.199], [-1.362, 2.047, 12.318], [-10.237, 2.053, 12.324], [-5.728, 1.414, 12.298], [-14.595, 1.412, 12.293], [-3.535, 0.804, 12.596], [-12.4, 0.814, 12.594], [-8.008, 2.701, 12.443], [-16.862, 2.691, 12.463], [-0.562, 6.25, 13.736], [-9.432, 6.275, 13.736], [-4.98, 4.293, 13.76], [-13.839, 4.296, 13.764], [-7.175, 5.572, 13.712], [-16.047, 5.572, 13.715], [-2.722, 5.04, 13.724], [-11.587, 5.092, 13.721], [-0.44, 3.994, 13.793], [-9.308, 4.018, 13.779], [-4.818, 6.529, 14.08], [-13.7, 6.54, 14.047], [-6.857, 3.145, 14.388], [-15.73, 3.166, 14.419], [-2.328, 0.497, 14.523], [-11.189, 0.554, 14.523], [-4.526, 2.078, 14.46], [-13.393, 2.088, 14.458], [-0.018, 1.491, 14.386], [-8.866, 1.5, 14.377], [-2.315, 2.819, 14.257], [-11.196, 2.875, 14.234], [-6.71, 0.819, 14.261], [-15.583, 0.836, 14.261], [-24.092, 5.59, 16.227], [-26.946, 7.242, 16.584], [-18.007, 7.161, 16.574], [-20.869, 8.727, 16.73], [-23.758, 9.334, 16.72], [-26.635, 3.627, 16.241], [-29.919, 5.757, 16.206], [-14.824, 9.274, 16.707], [-17.769, 10.558, 16.264], [-21.0, 5.567, 16.206], [-29.616, 9.049, 16.736], [-15.232, 5.577, 16.223], [-26.965, 5.446, 18.9], [-29.91, 7.313, 19.061], [-20.937, 6.905, 19.06], [-24.157, 7.401, 18.9], [-27.01, 9.23, 18.962], [-29.859, 4.193, 18.848], [-15.301, 7.257, 18.883], [-18.129, 8.967, 18.989], [-20.894, 10.798, 18.798], [-23.88, 4.263, 19.037], [-15.25, 11.004, 19.031], [-18.074, 5.257, 18.871], [-25.582, 4.631, 21.565], [-28.538, 6.38, 21.565], [-19.669, 4.631, 21.565], [-22.625, 6.38, 21.565], [-25.582, 8.129, 21.565], [-28.538, 9.878, 21.565], [-13.757, 4.631, 21.565], [-16.713, 6.38, 21.565], [-19.669, 8.129, 21.565], [-22.625, 9.878, 21.565], [-13.757, 8.129, 21.565], [-16.713, 9.878, 21.565], [-24.692, 6.55, 24.264], [-27.648, 8.299, 24.264], [-18.779, 6.55, 24.264], [-21.736, 8.299, 24.264], [-24.692, 10.048, 24.264], [-27.648, 4.801, 24.264], [-30.604, 6.55, 24.264], [-15.823, 8.299, 24.264], [-18.779, 10.048, 24.264], [-21.736, 4.801, 24.264], [-30.604, 10.048, 24.264], [-15.823, 4.801, 24.264]]}, "work_of_adhesion_is_capped": "The calculated work to part is larger than the metal's own work of cohesion, so the work of adhesion is the latter. The work to part is the interface's, and a margin of under about 0.1 J/m² doesn't settle which would break first.", "notes_on_the_results": {"warnings": ["The first layer's atoms have moved sideways against one another by 0.8 Å in rms, so that layer has turned or rearranged under the rest of the film, and the results are for that structure. In PET-MAD this placing takes 1.68 J/m² to part, against a median of 1.66 for all 16."]}, "run_times": ["search of a film's placings with PET-MAD (168 atoms): 121 s on 16 vCPUs (Intel Xeon).", "r²SCAN+rVV10 relaxation of a slab, 5 runs (48 to 168 atoms): 28 to 1,200 s each on 16 vCPUs (AMD EPYC, Intel Xeon)."]}